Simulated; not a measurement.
{"formula": "KTl3In2I6", "space_group": "C2/m", "property": "orbital make-up of the electronic states", "method": {"name": "r²SCAN+rVV10, with Löwdin's projections of the states", "program": "our DFT code", "known_error": "In our tests on 61 crystals, our DFT code and VASP agreed within 0.05 eV on a centre and 1 point on a share nine times in ten, but another choice of orbitals often changes a share by 10 to 60% of itself, and typically moves a centre by 0.1 eV, or by 0.3 for an early metal's d and 0.7 for a metal's p."}, "notes": ["Our DFT code projects the states on free atoms' orbitals, made orthogonal by Löwdin's method, and our own script averages over energy, so counts and shares are approximate.", "A shell's centre is the mean energy of the middle 80% of its filled states, over all its element's atoms, and its marks are the means around their 10% and 90% points. Its count includes its share of the bonds, so a formally empty shell has one too.", "Energies are from the valence-band top, and states are counted down to −17 eV. A shell may have gaps between its marks, so its centre is a mean and needn't be a level. Weight in a distant band can pull a mark far out, and the centre too.", "The shares of the highest filled and the lowest empty state are means over any states that are degenerate with them. Those within 0.3 eV can differ, since a flatter band nearby can outweigh that state.", "The rest of the states lies in shells that aren't named, such as most elements' outer s, or in no orbital, as between the atoms. Most metals' empty p shells aren't projected on, so their neighbours' counts and shares take in part of that weight.", "These states are calculated without spin–orbit coupling, which would split I 5p, In 5p and Tl 6p.", "The remaining notes are on the crystal's structure and ground state.", "Without spin–orbit coupling, the gap in r²SCAN+rVV10 of a halide of Tl or Pb is typically about 10% too narrow.", "With spin–orbit coupling a gap in r²SCAN+rVV10 is usually too narrow, so it needn't be nearer the real one than the gap without."], "structure": {"cell": {"a": 8.504, "b": 14.734, "c": 8.499, "beta": 109.49}, "sites": [["K", "2a", 0, 0, 0], ["Tl", "2d", 0, 0.5, 0.5], ["Tl", "4h", 0, 0.1657, 0.5], ["In", "4g", 0, 0.3329, 0], ["I", "4i", 0.2518, 0, 0.753], ["I", "8j", 0.2505, 0.333, 0.7526]], "relaxed_in": "r²SCAN+rVV10", "starting_structure": "a calculated one from the Alexandria database"}, "values": {"filled_shells": {"K 3p": {"electrons_per_atom": 6.0, "centre_eV": -13.71, "lower_mark_eV": -13.7, "upper_mark_eV": -13.6}, "Tl 6s": {"electrons_per_atom": 2.0, "centre_eV": -4.62, "lower_mark_eV": -5.4, "upper_mark_eV": -1.2}, "Tl 6p": {"electrons_per_atom": 0.9, "centre_eV": null, "lower_mark_eV": null, "upper_mark_eV": -1.4}, "In 5s": {"electrons_per_atom": 1.9, "centre_eV": -2.89, "lower_mark_eV": -4.5, "upper_mark_eV": -0.3}, "In 5p": {"electrons_per_atom": 1.0, "centre_eV": null, "lower_mark_eV": null, "upper_mark_eV": -1.6}, "I 5p": {"electrons_per_atom": 5.3, "centre_eV": -2.16, "lower_mark_eV": -3.8, "upper_mark_eV": -1.0}}, "shares_within_0.3_eV_of_the_valence_band_top_percent": {"I 5p": 54, "In 5s": 31, "Tl 6s": 8, "Tl 6p": 4, "In 5p": 1, "the rest": 2}, "shares_within_0.3_eV_of_the_conduction_band_bottom_percent": {"Tl 6p": 44, "In 5p": 36, "I 5p": 4, "the rest": 16}, "shares_of_the_highest_filled_state_percent": {"I 5p": 56, "In 5s": 31, "Tl 6s": 10, "Tl 6p": 1, "the rest": 2}, "shares_of_the_lowest_empty_state_percent": {"Tl 6p": 45, "In 5p": 38, "I 5p": 1, "the rest": 16}}, "ground_state": {"method": "r²SCAN+rVV10", "program": "our DFT code", "energy_above_hull_meV_per_atom": 33, "magnetic_order": "none"}, "notes_on_the_results": {"notes": ["Part of Tl 6p lies far down, among the s bands, which pull its lower mark down to −12.4 eV, and can pull its centre too, which comes out at −3.86 eV, so neither is given as a value.", "Part of In 5p lies far down, among the s bands, which pull its lower mark down to −12.4 eV, and can pull its centre too, which comes out at −3.71 eV, so neither is given as a value.", "The highest energy at which K 3p holds most of the states is −13.68 eV, and the next band begins 1.00 eV above that."]}, "run_times": {"this_property": ["Our DFT code, r²SCAN+rVV10 single point with density of states (12 atoms, 48 k-points, 448-point k-mesh for the density of states): 48 s on 16 vCPUs (AMD EPYC)."]}}